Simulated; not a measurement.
{"formula": "CrPO4", "space_group": "Cmcm", "property": "electric field gradients and quadrupole couplings", "method": {"name": "r²SCAN+U (U = 1 eV on Cr)", "program": "dft", "known_error": "In our tests on 74 crystals, none a known magnet or with a U, 83 quadrupole couplings lay typically 10% from the measured ones, but small ones can be far off, and in four salts with nearly degenerate d orbitals Fe's Mössbauer splittings were mostly 1.6 to 3 times too large."}, "notes": ["The gradients are for atoms at rest. Vzz is the tensor's principal value of largest size. A coupling is the size of eQVzz/h, for the isotope's tabulated quadrupole moment Q (Stone, IAEA, INDC(NDS)-0833, 2021). A site's number counts its element's sites in the structure's order.", "The gradients are those of the magnetic state, whose order, uneven filling of the orbitals or slight distortion can give a site a gradient or an asymmetry that the structure's symmetry forbids. Where it makes a site's atoms differ, the largest is given. An NQR line leaves out the hyperfine field of that order, which would split it.", "The remaining notes are on the crystal's structure and ground state.", "In our tests on oxides, the gap in r²SCAN with a U missed measured ones by 0.5 eV on average, and was about as often too wide as too narrow.", "r²SCAN+U can choose the wrong magnetic order, or give one to a crystal that really has none."], "caution": "Some of these results are doubtful; see the notes after them.", "values": {"sites": {"Cr": {"Vzz_1e21_V_per_m2": -6.48, "asymmetry": 0.11, "isotope": "53Cr", "quadrupole_coupling_size_MHz": 23.5, "highest_NQR_line_MHz": 11.8}, "P": {"Vzz_1e21_V_per_m2": -2.25, "asymmetry": 0.69}, "O1": {"Vzz_1e21_V_per_m2": 9.97, "asymmetry": 0.56, "Vzz_axis": "at 17° to its shortest bond (to P)", "isotope": "17O", "quadrupole_coupling_size_MHz": 6.17, "highest_NQR_line_MHz": 1.76}, "O2": {"Vzz_1e21_V_per_m2": -9.79, "asymmetry": 0.99, "isotope": "17O", "quadrupole_coupling_size_MHz": 6.06, "highest_NQR_line_MHz": 1.61}}}, "structure": {"cell": {"a": 5.174, "b": 7.778, "c": 6.166}, "sites": [["Cr", "4a", 0, 0, 0], ["P", "4c", 0, 0.3498, 0.25], ["O", "8f", 0, 0.2462, 0.0437], ["O", "8g", 0.2462, 0.4699, 0.25]], "relaxed_in": "r²SCAN+U (U = 1 eV on Cr)", "starting_structure": "a calculated one from the Materials Project"}, "ground_state": {"method": "r²SCAN+U", "program": "dft", "energy_above_hull_meV_per_atom": 0, "magnetic_order": "antiferromagnetic"}, "notes_on_the_results": {"notes": ["By Löwdin's projections, O1's p orbital along the axis of Vzz holds 1.54 electrons, and the two across it 1.77 each on average; O2's p orbital along the axis of Vzz holds 1.84 electrons, and the two across it 1.63 each on average. These counts move charge from anions to cations, so they compare only between sites with like neighbours, and to about 0.03 electron. They can explain a change of tens of percent in a gradient, but no smaller one.", "Where the asymmetry is near 1, Vzz's sign and axis say little."]}, "run_times": {"this_property": ["r²SCAN+U single point with electric field gradients (24 atoms, 144 k-points, spin-polarised): 23 s on 16 vCPUs (AMD EPYC).", "r²SCAN+U single point (24 atoms, 144 k-points, spin-polarised): 23 s on 16 vCPUs (AMD EPYC).", "Together these used 12 vCPU-minutes."]}}